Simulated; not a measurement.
{"formula": "CoCr2O4", "space_group": "Fd-3m", "property": "the electronic permittivity and Born charges in a chosen functional, on the same structure", "method": {"name": "the electrons' response, starting from the crystal as relaxed in r²SCAN+U (U = 2.3 eV on Co and 1 eV on Cr)", "program": "our DFT code", "settings": {"functional": "hse06"}, "run_in": "HSE06", "as_run": ["Our DFT code calculated the response to a field by perturbation theory in HSE06, on the structure from r²SCAN+U, in its magnetic order."], "by_quantity": ["birefringence: HSE06, on the structure from r²SCAN+U, of the electrons alone, at long wavelengths; in size", "electronic permittivity: HSE06, on the structure from r²SCAN+U", "refractive index: HSE06, on the structure from r²SCAN+U, of the electrons alone, at long wavelengths"], "in_general": "Perturbation theory in the chosen functional, with no U, gives the electrons' response to a uniform field, with local fields and exchange and correlation. The structure and magnetic order stay the ground state's, so a difference between functionals is the electrons' alone. Against about 20 crystals' measurements, the mean permittivity in PBEsol was typically 10% high, in r²SCAN 4% high and in HSE06 2% off, more at narrow gaps. Our DFT code, or in a repeat VASP, gives the permittivity and the Born charges, and our own scripts impose the crystal's symmetry and the charges' sum rule, and take square roots for the indices."}, "values": {"electronic_permittivity_in_HSE06": 4.7, "refractive_index_in_HSE06": 2.167, "birefringence_in_HSE06": 0}, "structure": {"origin_choice": 2, "cell": {"a": 8.351}, "sites": [["Co", "8a", 0.125, 0.125, 0.125], ["Cr", "16d", 0.5, 0.5, 0.5], ["O", "32e", 0.2619, 0.2619, 0.2619]], "relaxed_in": "r²SCAN+U (U = 2.3 eV on Co and 1 eV on Cr)", "starting_structure": "a measured one from the Crystallography Open Database"}, "notes_on_the_results": {"notes": ["Our DFT code calculated the response to a field by perturbation theory in HSE06, on the structure from r²SCAN+U, in its magnetic order.", "Electronic permittivity ε∞, with the ions held: 4.70. Well below the gap and above the vibrations, the mean gives a refractive index of 2.167.", "Born charges in e, as means over directions: Co +2.34, Cr +3.16 (principal values +2.66, +2.66 and +4.15), O −2.16."]}, "run_times": {"this_calculation": ["Our DFT code, HSE06 single point (14 atoms, 3×3×3 k-mesh, spin-polarised): 16 s on 16 vCPUs (AMD EPYC).", "Our DFT code, HSE06 DFPT permittivity and Born charges with their ground state (14 atoms, 3×3×3 k-mesh, spin-polarised): 98 s on 16 vCPUs (Intel Xeon).", "Together these used 30 vCPU-minutes."]}}